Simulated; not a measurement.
{"formula": "HgCdS2", "space_group": "I-42d", "property": "infrared spectrum", "method": {"name": "r²SCAN+rVV10, from the harmonic vibrations at Γ and the Born charges, with the response to a field in r²SCAN", "program": "dft", "known_error": "In our tests of r²SCAN on 200 measured infrared and Raman lines of 41 crystals, half of the frequencies were within 1.6% and nine in ten within 7%, soft ones worst, but no intensity was compared with a measurement."}, "notes": ["By symmetry, the optical modes are A1 + 3B1, seen in Raman spectra alone; 3B2 + 6E, seen in both Raman and infrared spectra; and 2A2, seen in neither.", "Only a few kinds of bond are examined in naming a mode's motion, so it may also stretch others.", "The lines are at their harmonic, transverse frequencies. Stability away from Γ wasn't calculated. Intensities are areas, averaged over directions and for a mole of the formula as it's written. A relative one has the largest as 100, and is null where symmetry forbids the line. Brackets give the direction of the field that is absorbed. Only the main shares of the kinetic energy are given.", "The values leave out spin–orbit coupling.", "The remaining notes are on the crystal's structure and ground state.", "Without spin–orbit coupling, a narrow gap in r²SCAN+rVV10 of a compound of Sb, Te, Hg or Tl can be too wide as well as too narrow."], "values": {"infrared_active_lines": 9, "strongest_line_cm-1": 205, "its_intensity_km_per_mol": 869, "total_intensity_km_per_mol": 1369, "highest_polar_longitudinal_frequency_cm-1": 294, "lines": [{"frequency_cm-1": 26, "symmetry": "E (⊥ c)", "relative_intensity": 0, "raman_active": true, "kinetic_energy": "Hg 81%"}, {"frequency_cm-1": 37, "symmetry": "B2 (∥ c)", "relative_intensity": 0, "raman_active": true, "kinetic_energy": "Cd 50%, Hg 40%"}, {"frequency_cm-1": 39, "symmetry": "B1", "relative_intensity": null, "raman_active": true, "kinetic_energy": "Hg 69%, Cd 25%"}, {"frequency_cm-1": 55, "symmetry": "E (⊥ c)", "relative_intensity": 1, "raman_active": true, "kinetic_energy": "Cd 67%, Hg 21%"}, {"frequency_cm-1": 114, "symmetry": "E (⊥ c)", "relative_intensity": 1, "raman_active": true, "kinetic_energy": "Cd 59%, Hg 36%"}, {"frequency_cm-1": 128, "symmetry": "B1", "relative_intensity": null, "raman_active": true, "kinetic_energy": "Cd 69%, Hg 29%"}, {"frequency_cm-1": 204, "symmetry": "B2 (∥ c)", "relative_intensity": 50, "raman_active": true, "kinetic_energy": "S 82%", "motion": "stretches Hg–S"}, {"frequency_cm-1": 205, "symmetry": "E (⊥ c)", "relative_intensity": 100, "raman_active": true, "kinetic_energy": "S 80%, Cd 16%", "motion": "stretches Hg–S and Cd–S"}, {"frequency_cm-1": 263, "symmetry": "E (⊥ c)", "relative_intensity": 1, "raman_active": true, "kinetic_energy": "S 93%", "motion": "stretches Hg–S"}, {"frequency_cm-1": 271, "symmetry": "A2", "relative_intensity": null, "raman_active": false, "kinetic_energy": "S 100%", "motion": "stretches Hg–S"}, {"frequency_cm-1": 273, "symmetry": "A1", "relative_intensity": null, "raman_active": true, "kinetic_energy": "S 100%", "motion": "stretches Hg–S and Cd–S"}, {"frequency_cm-1": 279, "symmetry": "E (⊥ c)", "relative_intensity": 1, "raman_active": true, "kinetic_energy": "S 89%", "motion": "stretches Cd–S"}, {"frequency_cm-1": 286, "symmetry": "B1", "relative_intensity": null, "raman_active": true, "kinetic_energy": "S 92%", "motion": "stretches Cd–S and Hg–S"}, {"frequency_cm-1": 286, "symmetry": "A2", "relative_intensity": null, "raman_active": false, "kinetic_energy": "S 100%", "motion": "stretches Cd–S"}, {"frequency_cm-1": 289, "symmetry": "B2 (∥ c)", "relative_intensity": 2, "raman_active": true, "kinetic_energy": "S 91%", "motion": "stretches Cd–S"}]}, "structure": {"cell": {"a": 5.866, "c": 11.767}, "sites": [["Hg", "4a", 0, 0, 0], ["Cd", "4b", 0, 0, 0.5], ["S", "8d", 0.2535, 0.25, 0.125]], "relaxed_in": "r²SCAN+rVV10", "starting_structure": "a calculated one from the Alexandria database"}, "ground_state": {"method": "r²SCAN+rVV10", "program": "dft", "energy_above_hull_meV_per_atom": 26, "magnetic_order": "none"}, "notes_on_the_results": {"notes": ["The Born charges, as means over directions and each element's atoms, are 2.70 for Hg, 2.27 for Cd and −2.48 for S."]}, "run_times": {"this_property": ["r²SCAN+rVV10 finite-difference Γ-point phonons with their ground state (8 atoms, 200 k-points): 69 s on 16 vCPUs (Intel Xeon).", "r²SCAN DFPT permittivity and Born charges with their ground state (8 atoms, 200 k-points, further k-points of its own for the field's response): 32 s on 16 vCPUs (AMD EPYC).", "Together these used 27 vCPU-minutes."]}}